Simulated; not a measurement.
{"stack_from_the_bottom_up": "Si-terminated CoSi2(111) | Si-terminated NiSi2(111)", "subject": "The electrical resistance and the adhesion of a clean, sharp join of two conductors, as at the floor of a via in a chip's wiring.", "series": ["Sharp joins with Si-terminated CoSi2(111) (what changes is the other conductor, and with it the match of the lattices)", "Sharp joins with Si-terminated NiSi2(111) (what changes is the other conductor, and with it the match of the lattices)"], "method": {"structure": "Plane-wave PAW r²SCAN in our DFT code, at 0 K, with a smooth cutoff centred on 510 eV and no spin–orbit coupling. The slab has 72 atoms and 37 Å², with vacuum beyond it and a dipole correction. Its crystals share one plane lattice, at which each bulk was relaxed along the normal. Each lead's outer planes keep that bulk's spacing, and the upper ones move as one block. The rest was relaxed with 22 k-points in the plane and 0.2 eV of Gaussian smearing, without spin.", "search": "The learned potentials PET-MAD-XS and PET-MAD proposed forms, in 360 relaxations and short anneals. Those varied each crystal's translation and twin, and the number of each lead's atoms at its face (by whole formula units), which come from or go to its bulk. 2 of 2 independent searches ended within 0.01 J/m² of PET-MAD's lowest. r²SCAN relaxed 1 form, and the lowest that kept both leads' crystals whole is given. The faces, their terminations and orientation, and the repeat were chosen, and not searched. The interfaces were kept sharp, so mixing and reaction weren't tried.", "resistance": "Landauer transmission at zero bias between two semi-infinite perfect crystals, from plane-wave PAW DFT in our DFT code, in r²SCAN, PBEsol and LAK (the meta-GGA of Lebeda, Aschebrock and Kümmel), all on one structure. The junction's potential comes from a slab of 123 atoms, with about 15 Å or more of each crystal, k-points that span 38 Å or more, a Gaussian smearing of 0.1 eV and no search for lower electronic states. Each crystal's potential comes from a bulk run of its own. The plane waves fade out smoothly around 510 eV in r²SCAN, 390 eV in PBEsol and 570 eV in LAK. The conductance per area, G, is averaged over the electrons' energies at 300 K, with the atoms at rest, and is summed over 130 inequivalent k-points in r²SCAN, on a fixed mesh of 16×16. With G₁ and G₂ the perfect crystals' ballistic conductances, the specific resistance is 1/G − (1/G₁ + 1/G₂)/2, a formula that takes the arriving electrons' directions to be randomised. 1 fΩ m² is 10⁻¹⁵ Ω m².", "adhesion": "The work of adhesion parts two materials. A bare lead is left with a perfect, pure face, for which any atoms come from or go to its bulk. Each half keeps the stack's plane lattice, and was shaken and relaxed by r²SCAN, with no search for reconstructions. The energies are single points with 48 k-points and 0.15 eV of smearing, extrapolated to none, each with a search for lower electronic states, which tries other magnetic orders in r²SCAN only. PBEsol and RPBE use r²SCAN's structures, scaled evenly to their own mean volume of the two leads."}, "checks_and_errors": {"resistance": "This method missed its lab check. On sharp joins of 27 pairs of elemental metals, the main method differed from the resistances measured in cold, mostly sputtered multilayers by a factor of 1.8 on average, with 16 too high, and several off by over threefold. A magnet counted by a quarter of the sum of its two spins' resistances. Without the 4 pairs that mix most in those samples the mean factor was 1.6. Where two pairs' measurements differ by over 75%, it ordered them rightly 83% of the time. Through a layer of h-BN it was many orders of magnitude under the one measurement, whose transferred sheet may not have been in clean contact. We found no usable measurement for a conducting liner, a residue or a compound's join. As a second code, SIESTA with TBtrans repeated 88 of our smaller junctions in PBEsol, on the same structures and by the same formula. Of those, 53 had a liner or residue, and 81 were drawn at random. It gave no result on 2 more. It hadn't finished 2 more. Our DFT code's whole resistance differed from SIESTA's by a median 1.9%, and by at most 17%.", "adhesion": "Works of adhesion missed our lab check, on 12 similar pairs, nearly all with Cu. Clean cells at 0 K differed from the measurements, most of which were made hot, by 99% of their size on average (10 too high).", "our_tests_of_these_stacks": "In 12 stacks, longer leads with refined k-points moved the resistance by under 4%, but by 9% through graphene. In eight, denser k-points moved the work by under 1%. Relaxing 4 Å more of each lead moved the work by up to 3%, and the resistance by up to 4% in six joins and by 5, 9 and 21% through three crystalline films. In 12 joins drawn at random, a search of twice the effort from another seed found a form over 0.01 J/m² lower once, by 0.02 J/m². Another orientation can change both values far more. ", "limits": "A real join is often rough, mixed or contaminated. A small repeat has no widely spaced misfit dislocations, and fixes the crystals' orientation and strain."}, "layers_in_r²SCAN": {"lower CoSi2": {"crystal": "fluorite", "surface_cells": 3, "principal_strains_in_the_plane_percent": [0.7, 0.7], "strain_along_the_normal_percent": -0.5}, "upper NiSi2": {"crystal": "fluorite", "surface_cells": 3, "principal_strains_in_the_plane_percent": [-0.7, -0.7], "strain_along_the_normal_percent": 0.5, "least_angle_between_its_closest_rows_and_those_of_the_crystal_below_deg": 0}, "atoms_added_to_the_lower_and_the_upper_lead's_perfect_face": [0, 0]}, "resistance": {"by_method": {"r²SCAN": {"specific_resistance_fOhm_m2": 2.19, "conductance_per_fOhm_m2": 0.2737, "perfect_crystal's_ballistic_conductance_per_fOhm_m2": {"lower CoSi2": 0.821, "upper NiSi2": 0.584}, "percent_of_channels_reflected": {"lower CoSi2": 66.7, "upper NiSi2": 53.1}, "percent_that_must_reflect_for_want_of_a_channel_at_the_same_wavevector_of_this_cell": {"lower CoSi2": 31.0, "upper NiSi2": 2.0}, "change_in_the_resistance_on_every_other_k_point_percent": 1.0}, "PBEsol": {"specific_resistance_fOhm_m2": 2.01, "conductance_per_fOhm_m2": 0.294, "perfect_crystal's_ballistic_conductance_per_fOhm_m2": {"lower CoSi2": 0.834, "upper NiSi2": 0.627}, "percent_of_channels_reflected": {"lower CoSi2": 64.8, "upper NiSi2": 53.1}, "percent_that_must_reflect_for_want_of_a_channel_at_the_same_wavevector_of_this_cell": {"lower CoSi2": 28.0, "upper NiSi2": 4.0}, "change_in_the_resistance_on_every_other_k_point_percent": 2.4}, "LAK": {"specific_resistance_fOhm_m2": 2.21, "conductance_per_fOhm_m2": 0.2702, "perfect_crystal's_ballistic_conductance_per_fOhm_m2": {"lower CoSi2": 0.807, "upper NiSi2": 0.573}, "percent_of_channels_reflected": {"lower CoSi2": 66.5, "upper NiSi2": 52.8}, "percent_that_must_reflect_for_want_of_a_channel_at_the_same_wavevector_of_this_cell": {"lower CoSi2": 30.0, "upper NiSi2": 2.0}, "change_in_the_resistance_on_every_other_k_point_percent": -0.5}}, "range_across_methods_as_percent_of_their_mean": 9.5, "what_it_adds_to_a_via_of_10_by_10_nm_in_r²SCAN_ohm": 21.9, "specific_resistance_if_the_join_scattered_every_electron_at_random_from_r²SCAN's_leads_fOhm_m2": 1.47}, "adhesion": {"lower CoSi2 | upper NiSi2": {"work_of_adhesion_J_m2": {"r²SCAN": 3.03, "PBEsol": 3.11, "RPBE": 2.32}, "work_functions_of_the_parted_faces_in_r²SCAN_eV": {"lower half": 5.15, "upper half": 4.59}}}, "with_copper_for_comparison": {"Cu(111) | Si-terminated CoSi2(111)": {"specific_resistance_fOhm_m2": {"r²SCAN": 1.72, "PBEsol": 1.65, "LAK": 1.78}, "work_of_adhesion_J_m2": {"r²SCAN": 2.65, "PBEsol": 2.8, "RPBE": 1.95}}}, "bonds_and_charges_in_r²SCAN": {"lower CoSi2 | upper NiSi2": {"spacing_of_the_two_first_layers_A": 1.55, "their_ranges_of_heights_A": [0.0, 0.0], "pairs_of_the_two_materials": {"Si-Si": {"shortest_A": 2.68}, "Si-Ni": {"shortest_A": 2.4, "within_2.89_A": {"per_nm2": 8.1, "mean_A": 2.4}}, "Co-Si": {"shortest_A": 2.23, "within_2.89_A": {"per_nm2": 8.1, "mean_A": 2.23}}, "Co-Ni": {"shortest_A": 3.78}}, "atoms_at_the_interface": {"lower CoSi2": {"Si": {"atoms": 3, "mean_bader_charge_e": 0.57}}, "upper NiSi2": {"Si": {"atoms": 3, "mean_bader_charge_e": 0.55}}}}, "the leads' deeper relaxed planes": {"lower CoSi2": {"Si": {"atoms": 9, "mean_bader_charge_e": 0.56}, "Co": {"atoms": 3, "mean_bader_charge_e": -1.13}}, "upper NiSi2": {"Si": {"atoms": 9, "mean_bader_charge_e": 0.53}, "Ni": {"atoms": 3, "mean_bader_charge_e": -1.05}}}, "net_bader_charge_e_per_nm2": {"lower CoSi2": -0.2, "upper NiSi2": 0.2}}, "structure": {"about": "The relaxed slab. Its first 18 atoms and its next 18 are perfect crystal, which the lower and the upper lead continue.", "cell_A": [[6.5534, 0.0, 0.0], [-3.2767, 5.6754, 0.0], [0.0, 0.0, 37.0]], "atoms_A": [["Si", -1.092, 1.892, 11.06], ["Si", 2.184, 0.0, 11.06], ["Si", 2.184, 3.784, 11.06], ["Co", 4.369, 0.0, 10.307], ["Co", -2.184, 3.784, 10.307], ["Co", 1.092, 1.892, 10.307], ["Si", 0.0, 0.0, 9.554], ["Si", 0.0, 3.784, 9.554], ["Si", 3.277, 1.892, 9.554], ["Si", -2.184, 3.784, 8.006], ["Si", 1.092, 1.892, 8.006], ["Si", 4.369, 0.0, 8.006], ["Co", 3.277, 1.892, 7.253], ["Co", 0.0, 0.0, 7.253], ["Co", 0.0, 3.784, 7.253], ["Si", -1.092, 1.892, 6.5], ["Si", 2.184, 0.0, 6.5], ["Si", 2.184, 3.784, 6.5], ["Si", 2.182, 3.775, 24.939], ["Si", 5.459, 1.884, 24.939], ["Si", -1.095, 5.667, 24.939], ["Ni", 3.274, 5.667, 25.728], ["Ni", -0.002, 3.775, 25.728], ["Ni", 3.274, 1.884, 25.728], ["Si", 4.366, 3.775, 26.518], ["Si", 1.09, 1.884, 26.518], ["Si", 1.09, 5.667, 26.518], ["Si", -0.002, 3.775, 28.063], ["Si", 3.274, 1.884, 28.063], ["Si", 3.274, 5.667, 28.063], ["Ni", 1.09, 5.667, 28.852], ["Ni", 4.366, 3.775, 28.852], ["Ni", 1.09, 1.884, 28.852], ["Si", 2.182, 3.775, 29.642], ["Si", 5.459, 1.884, 29.642], ["Si", -1.095, 5.667, 29.642], ["Si", -2.188, 3.783, 17.128], ["Si", 1.089, 1.891, 17.128], ["Si", 4.366, -0.001, 17.128], ["Co", 3.273, 1.891, 16.443], ["Co", -0.003, -0.001, 16.443], ["Co", -0.003, 3.783, 16.443], ["Si", -1.096, 1.891, 15.642], ["Si", 2.181, -0.001, 15.642], ["Si", 2.181, 3.783, 15.642], ["Si", -0.004, 0.002, 14.113], ["Si", -0.004, 3.785, 14.113], ["Si", 3.273, 1.894, 14.113], ["Co", 2.18, 3.784, 13.365], ["Co", -1.096, 1.892, 13.365], ["Co", 2.18, 0.0, 13.365], ["Si", -2.188, 3.782, 12.611], ["Si", 1.088, 1.89, 12.611], ["Si", 4.365, -0.002, 12.611], ["Si", -0.002, 3.781, 18.676], ["Si", 3.274, 1.889, 18.676], ["Si", -0.002, -0.003, 18.676], ["Ni", 4.367, -0.003, 19.53], ["Ni", -2.187, 3.781, 19.53], ["Ni", 1.09, 1.889, 19.53], ["Si", 2.183, 3.78, 20.262], ["Si", -1.094, 1.889, 20.262], ["Si", 2.183, -0.003, 20.262], ["Si", -2.186, 3.777, 21.822], ["Si", 1.091, 1.885, 21.822], ["Si", 1.091, 5.669, 21.822], ["Ni", -1.094, 5.668, 22.615], ["Ni", 2.182, 3.776, 22.615], ["Ni", 5.459, 1.884, 22.615], ["Si", -0.003, 3.775, 23.393], ["Si", 3.274, 1.883, 23.393], ["Si", 3.274, 5.667, 23.393]]}, "run_times": ["r²SCAN relaxation of a bulk crystal, in our DFT code (3 atoms): 5 s on 8 vCPUs (AMD EPYC).", "r²SCAN relaxation of a bulk crystal, in our DFT code (3 atoms): 10 s on 16 vCPUs (AMD EPYC).", "r²SCAN relaxation of the bulk crystals on their common plane lattice, in our DFT code (3 atoms): 17 s on 16 vCPUs (AMD EPYC).", "search for the stack's forms with the learned potentials PET-MAD-XS and PET-MAD, 2 runs (72 atoms): 247 to 262 s each on 16 vCPUs (AMD EPYC).", "r²SCAN relaxation of the stack, in our DFT code (72 atoms): 127 s on 16 vCPUs (AMD EPYC).", "r²SCAN single point, in our DFT code, 3 runs (36 to 72 atoms): 1,502 to 2,348 s each on 16 vCPUs (Intel Xeon).", "r²SCAN relaxation of one of the parted halves, in our DFT code, 2 runs (36 atoms): 78 to 146 s each on 16 vCPUs (Intel Xeon).", "PBEsol relaxation of a bulk crystal, in our DFT code (3 atoms): 8 s on 8 vCPUs (AMD EPYC).", "PBEsol relaxation of a bulk crystal, in our DFT code (3 atoms): 7 s on 16 vCPUs (AMD EPYC).", "PBEsol single point, in our DFT code, 3 runs (36 to 72 atoms): 163 to 1,226 s each on 16 vCPUs (Intel Xeon).", "RPBE relaxation of a bulk crystal, in our DFT code (3 atoms): 11 s on 8 vCPUs (AMD EPYC).", "RPBE relaxation of a bulk crystal, in our DFT code (3 atoms): 9 s on 16 vCPUs (AMD EPYC).", "RPBE single point, in our DFT code, 3 runs (36 to 72 atoms): 350 to 845 s each on 16 vCPUs (Intel Xeon).", "r²SCAN transmission in our DFT code (123 atoms): 41 s on one H100.", "PBEsol transmission in our DFT code (123 atoms): 29 s on one H100.", "LAK transmission in our DFT code (123 atoms): 43 s on one H100."]}